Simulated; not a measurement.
{"material": "amorphous SiO₂/largely crystalline HfO₂ with an oxide layer of 50% Tl and 50% Y", "family": "dipole layers between amorphous silica and largely crystalline hafnia", "design": {"dopant": "Y", "codopant": "Tl", "share": 50}, "added_cations_1e14_per_cm2": {"Tl": 3.63, "Y": 3.63}, "method": "Learned potentials made this structure. NEP89 quenched the two films, and PET-MAD relaxed them, and then, with every mass set to 25 u, melted the middle of the stack at 5000 K, held it at 3200 K for 4.5 ps, cooled it to 1400 K in 9 ps and then to 100 K, and relaxed it. r²SCAN at 500 eV (PAW, Γ point, dipole correction) then relaxed it for up to 12 steps, towards 0.12 eV/Å. Atoms tagged 0 stayed where the potentials put them, and those tagged 2 moved as one body. The undoped stacks' and crystalline oxides' values were calculated beforehand in the DFT code, with the same PAW files. A threshold shift is the vacuum step of a blank, which is the same stack with a layer of HfO₂, less this stack's.", "check_against_measurements": "This method missed its check: for six elements, differences between mean shifts were 0.32 V off, where 0.25 was allowed and predicting no change gives 0.44. That supports a large change's direction, and not its size. The other quantities are unchecked. No measured shift was compared for Tl. Measured with Y alone, in other stacks: −0.14 V for 0.1 nm of its oxide, and −0.22 V for 0.7 nm (Zheng et al., IEEE Transactions on Electron Devices, 2022).", "limits": "There is no silicon channel, gate metal or fixed charge, and the layer was put at the interface by hand. The potentials have no explicit long-range electrostatics. PET-MAD's energies favour large dipoles more than r²SCAN's do, so it probably exaggerates differences between layers. The slab's free faces can set its gap. The melt's height is fixed by an assumed volume for each oxide, which the added thickness mostly repeats.", "note": "This is one small glass. Its step scatters from glass to glass by 0.6 to 1.2 V, depending on the layer, so only the mean of many is a prediction. A state's shares are as the DFT code divides it among the atoms, and another division would give other shares.", "zero_of_the_shifts": "The blank only adds HfO₂ to HfO₂, which should shift nothing, yet its vacuum step lies 0.26 ± 0.05 V from that of the stack with no layer, for an unknown cause. So the zero of these shifts is unsure by about that much, and those from the blank were mostly more negative than the measured ones.", "threshold_shift_of_all_cells_V": {"mean": -0.823, "standard_error": 0.08, "cells": 124, "mean_from_the_stack_with_no_layer": -0.56}, "r2SCAN": {"vacuum_step_hafnia_less_silica_eV": -0.568, "slab_gap_eV": 3.103, "highest_filled_state_shares": {"O": 0.95, "Si": 0.0, "Hf": 0.04, "Y": 0.0, "Tl": 0.0}, "lowest_empty_state_shares": {"O": 0.26, "Si": 0.01, "Hf": 0.02, "Y": 0.01, "Tl": 0.7}, "threshold_shift_V": -1.04, "largest_force_left_eV_per_angstrom": 0.107, "dopants": {"Tl": {"effective_coordination_number": 3.31, "oxygen_bond_angstrom": 2.691, "share_of_its_oxygens_on_Si": 0.71, "share_of_its_oxygens_on_Hf": 0.57}, "Y": {"effective_coordination_number": 4.72, "oxygen_bond_angstrom": 2.206, "share_of_its_oxygens_on_Si": 0.74, "share_of_its_oxygens_on_Hf": 0.42}}, "Si_O_Si_bridges": 39, "oxygens_on_one_Si": 18, "O_O_bonds": 0}, "structure_from_the_learned_potentials": {"cell_angstrom": [10.5, 10.5, 29.0], "elements": "O O O Si O Si O Si O O O Si Si O Si O Si O O Si O O O Si Si O O O Si Si O Si O Si O Si O Si O Si O O Si O Si O O O O Si O O O O O O O O O O Si O Si O Si O O O O O Si O Hf Hf O Hf O O O O O O Hf O Hf Hf O Hf O Hf O O O O O Hf Hf Hf O O Hf O Hf O O O O Hf Hf O O O Hf O O O Hf O O Hf O O O Hf O O O O O O Hf O Hf O O O Hf O O Hf O O Hf O O O Y Y O Y Y Tl O O Tl Tl O O Tl O", "tags": "1110100110100011111010010000001110010101011001001011010100111100100011102221121221221211112211121112121211212121221211222122212121112122121212211111111111111111", "positions_angstrom": [[2.654, 5.69, 9.92], [4.763, 10.002, 13.985], [4.397, 0.558, 9.854], [3.048, 6.274, 8.488], [5.769, 6.385, 10.305], [3.704, 4.766, 6.023], [3.866, 1.414, 7.533], [1.17, 3.01, 16.281], [7.949, 1.244, 14.721], [5.513, 8.206, 5.408], [3.951, 2.066, 14.32], [8.765, 9.824, 6.341], [5.03, 0.634, 8.35], [2.208, 0.648, 5.584], [8.469, 0.04, 13.827], [5.605, 7.257, 12.884], [5.682, 7.495, 9.033], [8.006, 7.317, 11.581], [8.379, 1.368, 9.948], [8.962, 6.721, 6.532], [3.355, 4.268, 12.908], [8.94, 5.704, 7.812], [10.147, 10.12, 5.496], [10.467, 5.708, 17.109], [7.987, 1.631, 8.327], [7.657, 6.452, 5.562], [0.04, 3.918, 8.969], [5.44, 9.821, 7.459], [5.764, 9.775, 5.852], [8.961, 4.293, 8.608], [0.285, 1.684, 15.991], [6.565, 6.615, 11.75], [0.39, 1.374, 8.846], [3.611, 1.467, 5.933], [2.461, 5.691, 5.42], [3.4, 3.604, 14.35], [8.666, 0.412, 7.531], [7.09, 3.881, 11.169], [1.766, 6.825, 7.667], [0.635, 10.256, 9.082], [6.324, 6.992, 7.606], [8.111, 4.375, 9.973], [2.99, 0.844, 10.605], [6.371, 1.542, 8.4], [6.106, 6.777, 6.0], [9.178, 0.523, 12.329], [8.414, 3.063, 7.678], [5.112, 5.533, 5.597], [1.91, 10.26, 10.128], [1.471, 6.856, 6.058], [6.41, 8.782, 9.645], [9.957, 9.471, 9.796], [4.819, 0.511, 5.256], [8.939, 5.966, 17.644], [8.879, 8.308, 6.937], [3.144, 0.757, 12.208], [3.632, 4.993, 7.643], [3.628, 3.132, 5.61], [9.583, 9.678, 14.646], [10.468, 2.535, 11.193], [9.02, 1.845, 11.396], [0.146, 4.118, 16.813], [1.202, 9.896, 6.003], [1.726, 8.403, 5.523], [3.619, 0.571, 13.797], [1.096, 9.805, 7.607], [4.09, 7.516, 8.686], [7.354, 10.024, 5.524], [5.713, 3.334, 10.636], [2.363, 2.431, 10.2], [0.723, 2.65, 9.75], [10.402, 6.494, 5.79], [4.116, 9.438, 23.31], [9.373, 9.433, 23.322], [5.263, 0.685, 23.744], [3.719, 9.743, 19.729], [1.837, 4.277, 20.129], [0.337, 2.433, 21.925], [7.337, 9.583, 13.16], [5.588, 5.937, 21.925], [5.259, 4.187, 23.739], [1.448, 7.848, 20.121], [4.112, 5.934, 23.309], [8.119, 2.433, 21.739], [1.782, 0.317, 16.606], [1.454, 0.685, 22.207], [6.704, 4.139, 20.102], [7.666, 9.515, 19.414], [2.655, 9.714, 18.026], [0.377, 9.463, 19.308], [0.34, 9.434, 21.927], [8.114, 5.936, 21.738], [1.79, 0.465, 20.14], [9.424, 4.443, 19.932], [4.23, 1.206, 19.561], [1.449, 7.683, 22.203], [2.501, 6.157, 19.505], [5.972, 2.367, 19.274], [3.987, 7.641, 19.717], [2.823, 0.689, 23.682], [6.018, 8.446, 14.411], [0.016, 7.679, 23.737], [5.304, 7.489, 18.17], [5.259, 7.685, 23.74], [0.567, 2.278, 18.868], [7.633, 7.512, 15.133], [8.077, 0.685, 23.7], [4.875, 4.394, 17.316], [4.114, 2.434, 23.312], [0.182, 9.854, 17.273], [2.862, 5.931, 21.72], [6.348, 5.69, 17.905], [1.45, 4.183, 22.204], [2.868, 9.446, 21.722], [6.804, 0.736, 20.178], [5.594, 9.438, 21.93], [9.429, 2.469, 19.878], [4.152, 3.689, 19.033], [2.819, 4.186, 23.678], [9.371, 2.43, 23.321], [0.334, 5.932, 21.921], [6.934, 7.521, 19.875], [8.074, 7.685, 23.695], [6.704, 4.185, 22.221], [0.016, 4.182, 23.739], [9.321, 8.272, 18.996], [2.866, 2.432, 21.721], [4.277, 4.473, 15.403], [2.82, 7.687, 23.672], [8.063, 2.362, 18.48], [7.955, 5.655, 19.484], [3.724, 6.09, 17.798], [9.368, 5.931, 23.321], [2.341, 0.01, 14.706], [8.073, 4.184, 23.695], [8.123, 9.442, 21.739], [2.498, 2.451, 19.488], [0.02, 0.682, 23.742], [5.542, 9.411, 18.802], [6.708, 0.686, 22.224], [7.83, 9.859, 17.418], [5.593, 2.435, 21.931], [6.704, 7.686, 22.222], [5.856, 2.682, 17.327], [6.882, 5.088, 12.243], [1.109, 6.199, 18.097], [9.132, 8.272, 16.502], [3.81, 4.25, 10.886], [1.864, 3.607, 14.946], [8.673, 1.222, 16.735], [8.071, 9.324, 10.841], [9.706, 5.912, 13.092], [9.429, 0.268, 19.779], [7.973, 2.84, 12.072], [0.916, 9.034, 13.129], [2.848, 6.895, 15.484], [5.124, 7.962, 16.201], [2.416, 2.286, 17.157], [7.556, 5.108, 15.528], [0.004, 6.612, 15.755]]}, "structure_after_r2SCAN": {"cell_angstrom": [10.5, 10.5, 29.0], "elements": "O O O Si O Si O Si O O O Si Si O Si O Si O O Si O O O Si Si O O O Si Si O Si O Si O Si O Si O Si O O Si O Si O O O O Si O O O O O O O O O O Si O Si O Si O O O O O Si O Hf Hf O Hf O O O O O O Hf O Hf Hf O Hf O Hf O O O O O Hf Hf Hf O O Hf O Hf O O O O Hf Hf O O O Hf O O O Hf O O Hf O O O Hf O O O O O O Hf O Hf O O O Hf O O Hf O O Hf O O O Y Y O Y Y Tl O O Tl Tl O O Tl O", "tags": "1110100110100011111010010000001110010101011001001011010100111100100011102221121221221211112211121112121211212121221211222122212121112122121212211111111111111111", "positions_angstrom": [[2.642, 5.69, 9.903], [4.864, 10.22, 13.757], [4.407, 0.542, 9.838], [3.048, 6.274, 8.488], [5.769, 6.301, 10.225], [3.704, 4.766, 6.023], [3.866, 1.414, 7.533], [1.111, 3.152, 15.905], [8.05, 1.223, 14.573], [5.513, 8.206, 5.408], [3.895, 2.204, 14.228], [8.765, 9.824, 6.341], [5.03, 0.634, 8.35], [2.208, 0.648, 5.584], [8.55, 0.022, 13.677], [5.578, 7.308, 12.724], [5.675, 7.477, 9.028], [8.013, 7.247, 11.487], [8.415, 1.423, 9.92], [8.962, 6.721, 6.532], [3.393, 4.28, 12.604], [8.94, 5.704, 7.812], [10.147, 10.12, 5.496], [10.379, 5.803, 16.716], [7.987, 1.631, 8.327], [7.657, 6.452, 5.562], [0.04, 3.918, 8.969], [5.44, 9.821, 7.459], [5.764, 9.775, 5.852], [8.961, 4.293, 8.608], [0.301, 1.81, 15.525], [6.566, 6.579, 11.676], [0.383, 1.38, 8.8], [3.611, 1.467, 5.933], [2.461, 5.691, 5.42], [3.379, 3.744, 14.091], [8.666, 0.412, 7.531], [7.148, 3.845, 11.172], [1.766, 6.825, 7.667], [0.631, 10.271, 9.068], [6.324, 6.992, 7.606], [8.141, 4.406, 9.981], [2.988, 0.898, 10.524], [6.371, 1.542, 8.4], [6.106, 6.777, 6.0], [9.279, 0.504, 12.212], [8.414, 3.063, 7.678], [5.112, 5.533, 5.597], [1.913, 10.292, 10.097], [1.471, 6.856, 6.058], [6.382, 8.759, 9.653], [9.975, 9.456, 9.768], [4.819, 0.511, 5.256], [8.886, 6.107, 17.305], [8.879, 8.308, 6.937], [3.117, 0.916, 12.11], [3.632, 4.993, 7.643], [3.628, 3.132, 5.61], [9.662, 9.6, 14.404], [10.562, 2.517, 11.157], [9.099, 1.857, 11.355], [0.039, 4.209, 16.453], [1.202, 9.896, 6.003], [1.726, 8.403, 5.523], [3.65, 0.71, 13.656], [1.096, 9.805, 7.607], [4.09, 7.516, 8.686], [7.354, 10.024, 5.524], [5.833, 3.209, 10.594], [2.406, 2.453, 10.039], [0.758, 2.655, 9.692], [10.402, 6.494, 5.79], [3.972, 9.639, 22.925], [9.229, 9.634, 22.937], [5.119, 0.886, 23.359], [3.604, 9.931, 19.383], [1.677, 4.473, 19.731], [0.192, 2.634, 21.541], [7.384, 9.619, 12.987], [5.444, 6.138, 21.54], [5.115, 4.389, 23.354], [1.308, 8.013, 19.741], [3.968, 6.136, 22.925], [7.975, 2.634, 21.354], [1.724, 0.467, 16.312], [1.31, 0.886, 21.823], [6.58, 4.342, 19.722], [7.526, 9.702, 19.054], [2.52, 9.815, 17.713], [0.245, 9.652, 18.997], [0.195, 9.636, 21.542], [7.97, 6.138, 21.354], [1.638, 0.667, 19.761], [9.305, 4.634, 19.597], [4.075, 1.399, 19.179], [1.305, 7.885, 21.819], [2.371, 6.35, 19.134], [5.824, 2.558, 18.914], [3.864, 7.833, 19.39], [2.679, 0.891, 23.298], [5.969, 8.567, 14.201], [-0.128, 7.88, 23.352], [5.196, 7.677, 17.859], [5.114, 7.886, 23.356], [0.397, 2.433, 18.449], [7.498, 7.633, 15.015], [7.933, 0.886, 23.316], [4.784, 4.614, 17.004], [3.969, 2.636, 22.927], [0.056, 10.098, 16.982], [2.718, 6.132, 21.336], [6.268, 5.891, 17.547], [1.306, 4.384, 21.82], [2.724, 9.647, 21.338], [6.66, 0.926, 19.8], [5.45, 9.639, 21.546], [9.28, 2.676, 19.522], [4.018, 3.895, 18.711], [2.675, 4.387, 23.294], [9.227, 2.632, 22.937], [0.19, 6.133, 21.537], [6.793, 7.714, 19.506], [7.929, 7.887, 23.311], [6.56, 4.387, 21.836], [-0.128, 4.383, 23.355], [9.207, 8.428, 18.697], [2.722, 2.634, 21.336], [4.224, 4.702, 15.084], [2.676, 7.888, 23.288], [7.934, 2.556, 18.11], [7.856, 5.853, 19.124], [3.619, 6.283, 17.468], [9.224, 6.132, 22.936], [2.396, 0.035, 14.503], [7.929, 4.385, 23.31], [7.979, 9.644, 21.355], [2.35, 2.651, 19.109], [-0.124, 0.883, 23.358], [5.405, 9.612, 18.437], [6.564, 0.887, 21.84], [7.739, 9.96, 17.08], [5.449, 2.636, 21.547], [6.559, 7.887, 21.837], [5.682, 2.88, 16.987], [6.816, 5.053, 12.211], [1.033, 6.38, 17.644], [9.083, 8.351, 16.253], [3.969, 4.248, 10.65], [1.818, 3.831, 14.616], [8.802, 1.286, 16.571], [8.092, 9.263, 10.809], [10.058, 5.754, 12.922], [9.267, 0.468, 19.372], [8.1, 2.874, 12.075], [0.987, 9.014, 12.83], [2.774, 7.097, 15.185], [4.944, 8.142, 15.9], [2.339, 2.461, 16.823], [7.517, 5.196, 15.165], [-0.138, 6.634, 15.315]]}, "run_times": ["melt and quench of 2 cells with the learned potential PET-MAD, 64 runs (160 atoms): 2,143 to 5,660 s each on 4 vCPUs (AMD EPYC, Intel Xeon).", "r²SCAN relaxation, 124 runs (160 atoms): 97 to 1,588 s each on 16 vCPUs (AMD EPYC, Intel Xeon).", "HSE06 single point, 4 runs (160 atoms): 531 to 1,010 s each on 16 vCPUs (AMD EPYC, Intel Xeon)."]}